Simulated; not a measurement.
{"step": "Al(N(CH3)2)3* + RuCl2(CO)3* → Al(N(CH3)2)3Cl* + RuCl(CO)3*", "face": "RuAl(100)", "about": "Part of a network of reactions for the thermal atomic layer deposition of RuAl on itself. The slab was cut from the crystal at rev-vdW-DF2's lattice (a = 2.993 Å), and is 8.8 Å thick, with its lowest 57% of atoms held and Al outermost. In rev-vdW-DF2 it had the lowest surface energy of 8 endings of 5 low-index faces that aren't polar, each in its smallest cell, at chemical potentials midway between those of the film's equilibria with its two neighbouring solids. In rev-vdW-DF2's tests of this slab with Cl, CO and an adatom, a finer k-mesh than the energies' moved an energy of adsorption by up to 0.02 eV (0.9%), a wider cell (where the site was the same) by 0.02 eV (0.9%), and more held layers by 0.02 eV (1.2%), where the percentages are of those energies' mean size.", "method": "Plane-wave PAW DFT in our DFT code. rev-vdW-DF2 made the structures and vibrations, from starts that learned potentials proposed, and r²SCAN+rVV10, optB88-vdW and RPBE are single points on those structures. optB88-vdW is close kin to rev-vdW-DF2, so their agreement shows little, and RPBE has no dispersion, so it binds large fragments too weakly. A star marks what is adsorbed. Each fragment is alone in its cell on a clean face, where a film that grows is crowded and rough. Energies are electronic, with no zero-point energy unless they say so. The slab is Al72Ru54, with its lowest 72 atoms held, in a cell of 1.61 nm² by 27.5 Å, with a dipole correction. Its k-mesh is 2×2 shifted for structures and 3×3 for energies, which are extrapolated from a Gaussian smearing of 0.2 eV. Each energy had a search for lower electronic states. rev-vdW-DF2's also tested for a magnet, and the other methods have spin only where it found one. Wavenumbers are with the slab held still, so by the reduced mass the stretch of a bond to one of its atoms is too low, by up to about half where that atom is much the lighter. Reactants and products are each at their lowest found, and apart, from runs that aren't among those timed here. For a metal complex that any cycle doses, a whole silane, H2, O2, O3 and N2O, that is only among the forms in which it lands from the gas. Atoms count as bonded within 1.22 times the sum of their covalent radii plus 0.1 Å, and hollows of different stacking aren't told apart.", "search": "The learned potential PET-MAD began 18 scans and 40 guesses with the bonds half made, and refined the lowest, which it also tried at 24 other places. Another learned potential climbed from 32 copies of the lowest tops. DFT tried 1 of the lowest paths, and a lower one may exist. Moves between sites and conformers are taken to be faster than the step. One calculator jumped between all these structures, which is the likely cause of any warning on its trajectory's energy.", "known_errors": ["Against 15 barriers of small molecules on Ru, Rh, Ir and NiAl, derived from measurements (three are those of functionals that match molecular beams, one of them RPBE), the mean absolute error was 0.41 eV (46% of the mean size) in rev-vdW-DF2, 0.50 (55%) in r²SCAN+rVV10, 0.35 (39%) in optB88-vdW and 0.16 (18%) in RPBE. On average rev-vdW-DF2 put the 7 from the gas 0.56 eV (77%) too low, the 5 splittings on the surface 0.29 eV (31%) too low and the 3 recombinations 0.28 eV (22%) too high. In rev-vdW-DF2, 29 differences between them of over 0.2 eV (0.87 on average) were 58% off, and 86% had the right sign. So rev-vdW-DF2 missed our pass mark (0.2 eV and 25%, with differences under 50% off and 85% right in sign). RPBE met it. Trends between faces are barely tested. No measured case had a halogen, a precursor or a large ligand, or was on Mo or a silicide.", "In all 26 whole reactions that were checked against tabulated enthalpies (of metal halides, carbonyls and RuO₄), all four methods put the way from the gaseous precursor to the film too far uphill, by a mean 1.6 to 1.9 eV a molecule (47% to 57% of the mean size). Their spread doesn't show this error, and how it's shared among the steps is unknown.", "A random 162 steps were searched again on PET-MAD alone, about three times as hard and from another seed. In rev-vdW-DF2 its top was over 0.1 eV lower (about 14% of a typical barrier) in 24, and that much higher in 11. Only 10 of the lower ones were converged saddles that lead to the products, and those were at most 0.5 eV lower.", "As a test of the program alone, VASP made r²SCAN+rVV10 single points on the same structures for 1099 steps of smaller fragments without spin. Its barriers differed from our DFT code's by a mean 0.004 eV (0.6% of their mean size), and by at most 0.03."], "outcome": "The top is a saddle that was converged on DFT's forces, with a negative curvature along its mode. DFT relaxations from its two sides gave the structures before and after it. Those could stop at 0.05 eV/Å, so either may be a shelf and no true minimum.", "top_above_the_reactants_eV": {"rev-vdW-DF2": 1.06, "r²SCAN+rVV10": 1.18, "optB88-vdW": 0.99, "RPBE": 1.53, "range": "0.54 eV, 45% of their mean size (0.19 eV without RPBE)"}, "reaction_energy_eV": {"rev-vdW-DF2": -0.9, "r²SCAN+rVV10": -0.93, "optB88-vdW": -0.79, "RPBE": -0.32, "range": "0.61 eV, 83% of their mean size (0.14 eV without RPBE)", "signs": "agree"}, "rates": {"about": "By transition-state theory, at kT/h over the highest in free energy of the top and the two sides, with no tunnelling, diffusion or count of equivalent paths. Where two fragments meet, a constant is per site, and is to be multiplied by both coverages. The adsorbate's atoms vibrate harmonically on a rigid slab, with imaginary modes and those under 50 cm⁻¹ raised to that, which understates the entropy of what is loosely bound.", "°C": [200, 300, 400], "forward": {"rev-vdW-DF2_zero_point_change_to_the_top_eV": 0.0, "rev-vdW-DF2_prefactor_over_the_top_at_300_°C_per_s": "4.6e+11", "log10_rate_constant_per_s": {"rev-vdW-DF2": [0.4, 2.3, 3.7], "r²SCAN+rVV10": [-0.9, 1.3, 2.8], "optB88-vdW": [1.1, 3.0, 4.3], "RPBE": [-4.6, -1.8, 0.2], "range": [5.7, 4.8, 4.1], "range_without_RPBE": [2.0, 1.7, 1.5]}}, "backward": {"rev-vdW-DF2_zero_point_change_to_the_top_eV": -0.04, "rev-vdW-DF2_prefactor_over_the_top_at_300_°C_per_s": "3.3e+13", "log10_rate_constant_per_s": {"rev-vdW-DF2": [-7.0, -3.4, -0.8], "r²SCAN+rVV10": [-8.7, -4.8, -2.0], "optB88-vdW": [-5.0, -1.7, 0.6], "RPBE": [-5.8, -2.4, 0.0], "range": [3.7, 3.1, 2.6], "range_without_RPBE": [3.7, 3.1, 2.6]}}}, "in_rev-vdW-DF2": {"apart": {"Al(N(CH3)2)3*": "Al to 4 Al and 1 Ru; N to 1 Al (×2)", "RuCl2(CO)3*": "Ru to 1 Al; O to 1 Al; Cl to 1 Al (×2)", "Al(N(CH3)2)3Cl*": "Al to 1 Al; N to 1 Al (×3)", "RuCl(CO)3*": "Ru to 3 Al and 1 Ru; C to 4 Al and 1 Ru; O to 2 Al; Cl to 1 Al"}, "along_the_path": {"before": {"eV_against_the_top_on_the_structures_mesh": -0.34, "parting_Ru29–Cl37_Å": 2.42, "forming_Al1–Cl37_Å": 4.58, "bonded": "Al to 4 Al and 1 Ru; N to 1 Al (×2); C to 1 Al; O to 1 Al; Cl to 1 Al (×2)"}, "top": {"eV_against_the_top_on_the_structures_mesh": 0.0, "parting_Ru29–Cl37_Å": 3.13, "forming_Al1–Cl37_Å": 3.8, "bonded": "Al to 3 Al and 1 Ru; N to 1 Al (×2); Ru to 1 Al; C to 1 Al; O to 1 Al; Cl to 1 Al; Cl to 2 Al"}, "after": {"eV_against_the_top_on_the_structures_mesh": -2.97, "parting_Ru29–Cl37_Å": 4.97, "forming_Al1–Cl37_Å": 2.26, "bonded": "N to 1 Al (×2); Ru to 4 Al and 1 Ru; Cl to 1 Al (×2)"}}, "at_the_top": {"bonds_to_the_slab_Å": {"Al1–Al(s)": [2.72, 2.74, 3.12], "Al1–Ru(s)": [2.77], "N15–Al(s)": [1.96], "N24–Al(s)": [2.02], "Ru29–Al(s)": [2.92], "C32–Al(s)": [2.25], "O33–Al(s)": [1.98], "Cl36–Al(s)": [2.33], "Cl37–Al(s)": [2.33, 2.53]}, "own_bonds_Å": {"Al1–N6": 1.83, "C2–N6": 1.44, "N6–C7": 1.46, "Al1–N15": 1.98, "C11–N15": 1.48, "N15–C16": 1.47, "Al1–N24": 1.99, "C20–N24": 1.48, "N24–C25": 1.48, "Ru29–C30": 1.87, "C30–O31": 1.17, "Ru29–C32": 1.84, "C32–O33": 1.25, "Ru29–C34": 1.88, "C34–O35": 1.16, "Ru29–Cl36": 2.77}, "bader_charge_e": -3.08, "bader_charges_e": {"Al1": 2.18, "C2": 0.37, "N6": -1.37, "C7": 0.35, "C11": 0.29, "N15": -1.51, "C16": 0.29, "C20": 0.31, "N24": -1.49, "C25": 0.3, "Ru29": 0.62, "C30": 0.86, "O31": -1.12, "C32": 0.16, "O33": -1.31, "C34": 0.92, "O35": -1.12, "Cl36": -0.81, "Cl37": -0.83}, "work_function_eV": {"clean": 3.39, "with_it": 4.24}, "d_band_centre_of_the_bonded_atoms_when_clean_eV": -1.23, "largest_move_of_a_slab_atom_Å": 0.47, "wavenumbers_cm-1": "33i 38 40 55 66 71 75 80 83 86 103 104 110 121 125 143 156 162 165 180 190 199 211 217 228 232 241 249 254 255 262 278 285 286 309 330 340 343 347 373 379 385 409 442 447 477 482 493 499 512 524 553 607 621 887 895 953 1011 1019 1046 1065 1068 1075 1083 1101 1116 1125 1130 1147 1190 1209 1242 1373 1375 1382 1389 1392 1402 1408 1411 1417 1420 1422 1431 1433 1440 1445 1450 1452 1467 1468 1903 1962 2805 2837 2841 2856 2857 2883 2890 2895 2898 2946 2954 2956 2961 2992 2997 3013 3014 3016", "structure_Å": "Al1 0.00 0.00 1.97; C2 0.74 -2.45 3.39; H3 0.80 -2.88 2.37; H4 1.67 -2.79 3.91; H5 -0.11 -2.95 3.90; N6 0.62 -1.02 3.36; C7 0.59 -0.50 4.72; H8 -0.17 -1.00 5.34; H9 0.35 0.58 4.73; H10 1.57 -0.63 5.23; C11 -2.31 -1.41 2.80; H12 -3.38 -1.64 2.66; H13 -2.11 -1.35 3.88; H14 -1.72 -2.24 2.38; N15 -1.97 -0.14 2.13; C16 -2.76 0.94 2.74; H17 -2.53 1.06 3.82; H18 -3.84 0.72 2.65; H19 -2.57 1.89 2.23; C20 -0.22 2.93 3.01; H21 -1.20 3.13 2.55; H22 -0.39 2.64 4.06; H23 0.34 3.88 3.00; N24 0.52 1.90 2.26; C25 1.91 1.93 2.79; H26 1.91 1.82 3.89; H27 2.52 1.11 2.38; H28 2.41 2.88 2.54; Ru29 6.33 -1.07 2.94; C30 7.56 -0.62 4.27; O31 8.19 -0.21 5.16; C32 5.75 0.47 2.12; O33 5.07 1.53 2.02; C34 5.12 -1.32 4.36; O35 4.40 -1.31 5.28; Cl36 6.71 -3.76 2.45; Cl37 3.41 -1.68 1.99; Ru(s) 0.29 -0.17 -0.77; Al(s) 0.38 2.09 0.25; Al(s) -2.02 -0.19 0.17; Al(s) 0.30 -2.41 0.02; Al(s) 6.63 -0.22 0.17; Al(s) 4.58 1.91 0.14; Al(s) 6.63 -4.33 0.19; Al(s) 2.56 -0.26 0.07; Al(s) 4.50 -2.26 0.02"}}, "notes": ["Whatever has over nine atoms other than H is in a wider cell than the rest. Each energy is taken against its own cell's clean slab.", "Past the top further bonds part, to give Al(N(CH3)2)3Cl* + Ru(CO)3* + Cl*, so the path doesn't end at the equation's products, and any backward rate follows only from detailed balance."], "run_times": ["a search for a fragment's poses with the learned potential PET-MAD (154 atoms): 1,726 s on 16 vCPUs (AMD EPYC).", "a search for a step's saddles with the learned potential PET-MAD (163 atoms): 4,009 s on 16 vCPUs (AMD EPYC).", "rev-vdW-DF2 search for a saddle and its ends in our DFT code, with the learned potential PET-MAD choosing the steps, 2 runs (163 atoms): 1,720 to 1,880 s each on 16 vCPUs (AMD EPYC).", "rev-vdW-DF2 relaxation of a slab in our DFT code (126 atoms): 84 s on 16 vCPUs (AMD EPYC).", "rev-vdW-DF2 single point on a slab in our DFT code, with a search for lower electronic states, 3 runs (126 to 163 atoms): 52 to 557 s each on 16 vCPUs (AMD EPYC).", "r²SCAN+rVV10 single point on a slab in our DFT code, with a search for lower electronic states, 2 runs (126 to 163 atoms): 325 to 1,146 s each on 16 vCPUs (AMD EPYC, Intel Xeon).", "optB88-vdW single point on a slab in our DFT code, with a search for lower electronic states, 2 runs (126 to 163 atoms): 91 to 213 s each on 16 vCPUs (AMD EPYC, Intel Xeon).", "RPBE single point on a slab in our DFT code, with a search for lower electronic states, 2 runs (126 to 163 atoms): 63 to 92 s each on 16 vCPUs (AMD EPYC).", "searches for saddles and their ends with a learned potential, and not DFT (163 atoms): 61 s on one shared H100.", "rev-vdW-DF2 force constants of an adsorbate by finite differences in our DFT code, 7 runs (163 atoms): 754 to 3,469 s each on 16 vCPUs (AMD EPYC, Intel Xeon)."]}